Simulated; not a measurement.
{"material": "WSiGeN₄ (N–Ge–N–W–N–Si–N from the bottom) on WSi₂N₄, parallel", "series": ["One layer on WSi₂N₄, parallel, on a common lattice: the upper layer changes", "WSiGeN₄ (N–Ge–N–W–N–Si–N from the bottom) on one layer, parallel, on a common lattice: the lower layer changes"], "method": "Plane-wave PAW DFT in VASP, with static nuclei and a dipole correction, for a free-standing stack. It's relaxed in r²SCAN+rVV10 at 550 eV and 15×15 k-points, and again in each of rev-vdW-DF2, optB86b-vdW and LDA, on that method's own lattice. The layers are strained to one lattice, at which their tensions cancel, so there is no moiré. HSE06-D3(BJ) gives single points on the r²SCAN+rVV10 structures, at 450 eV and 6×6 k-points. Levels are generalised Kohn–Sham ones, on the mesh and the lines of symmetry, or for HSE06 on its mesh and at the main method's edges and valleys. Spin–orbit coupling is left out unless it's named, and starts with spin were tried in r²SCAN+rVV10. Each layer's type of structure is assumed, and it may never have been made in that form. The whole upper layer is shifted along the cell's long diagonal, and at each shift only its mean place in the plane is held. Each stacking keeps its symmetry, which in the hollows is threefold. Barriers and stresses are read from a Fourier series through those energies and slopes. Real bilayers switch by moving their walls, so the barrier gives no coercive field. The FFT grids are set by hand, so that compared runs share them, and VASP warns wherever one is under its accurate size.", "definitions": "In the eclipsed stacking the facing anions lie over each other, and the hollow ones are a third and two thirds of the cell's long diagonal from it. A stacking's letters are its planes' sites from the bottom, with capitals for the anions and a space between layers. Two layers are parallel if the sites run the same way from the first plane of each to its second. The binding energy is against the layers alone on the same lattice, per area of one interface, and a spacing is between the facing planes of atoms. The potential's step is the electrostatic potential in the vacuum above less that below, and so is positive where the dipole points up. An electron's vacuum level is that much higher below than above. The polarisation is the dipole per area, which is ε₀ times the step. The moved electrons are those that cross the middle of a gap as the layers are put together.", "known_errors": ["Against measurements, r²SCAN+rVV10's mean absolute error, as a share of their mean, is 16% for the steps of BN's and four dichalcogenides' parallel stacks of 2 to 6 layers (chiefly Wang et al., arXiv:2108.07659, and Cao et al., arXiv:2407.20303; 14 values, mostly too low; 18% in changes between like cases, with 13 of 16 the right way; mark met); 2.8% for a BN bilayer's steps up to 1.7 GPa (arXiv:2609.30491; 5 values, mostly too high; 13% in changes between like cases, with 10 of 10 the right way; mark met); 6% for the splittings at K between the layers of WSe₂ (2 values; 36% in changes between like cases, with 1 of 1 the right way; mark met); 7% for bilayers' shear modes (10 values, mostly too low; 29% in changes between like cases, with 4 of 4 the right way; mark met); 6% for their breathing modes (7 values, mostly too low; 48% in changes between like cases, with 5 of 5 the right way; mark met); 51% for a shear wall's width in WS₂ (Weston et al., arXiv:1911.12664, who don't define it; 1 value, too high; mark missed); 0.3% for hexagonal layers' lattice constants, against their bulk crystals' (11 values, mostly too high; 2.2% in changes between like cases, with 53 of 53 the right way; mark met); 1.6% for the distances between layers' middles, against their bulk crystals' (13 values, mostly too high; 3.4% in changes between like cases, with 67 of 67 the right way; mark met). The marks are our own, and were set beforehand.", "Barriers and binding energies weren't checked against measurements. In an early sample of these bilayers, the bridge's energy differs from the RPA's by 6% (40 cases, and 30% at worst) in r²SCAN+rVV10, and by 77% (40 cases, mostly above, and 124% at worst) in HSE06-D3(BJ). Neither the RPA nor HSE06-D3(BJ) has its own spacings, on which that energy depends steeply.", "The LDA has no long-range dispersion. Its binding energies in an early sample of bilayers differ from r²SCAN+rVV10's by 34% (144 cases, mostly below, and 50% at worst).", "In an early sample, Quantum ESPRESSO differs from VASP by 7% (47 cases, mostly below, and at worst −9.9 against +1.9 mV) in the step, and 11% (56 cases, mostly below, and 18% at worst) in the bridge's energy. Each such percentage is the sum of the differences' sizes over the sum of the values'. A later case can differ by more than the sample's worst.", "A Janus layer's own step differs between the codes through Quantum ESPRESSO's potentials, which were made for PBE. In one MoSSe layer its step is 11% under VASP's with PseudoDojo's and 5% over with SG15's, while harder potentials move VASP's by under 2%.", "Band edges and gaps weren't checked against measurements. These methods' gaps, HSE06's included, are usually under a free layer's quasiparticle gap."], "layers_from_the_bottom": [{"layer": "WSi₂N₄", "structure": "of MoSi₂N₄'s type", "r²SCAN+rVV10": {"own_lattice_constant_A": 2.895, "strain_percent": 0.82, "size_of_its_own_step_V": 0.0}}, {"layer": "WSiGeN₄ (N–Ge–N–W–N–Si–N from the bottom)", "structure": "of MoSi₂N₄'s type", "r²SCAN+rVV10": {"own_lattice_constant_A": 2.945, "strain_percent": -0.88, "size_of_its_own_step_V": 0.553}}], "symmetry": "The two hollow stackings aren't related by symmetry, so they can differ in energy, and their dipoles needn't be opposite.", "lattice_constant_A": {"r²SCAN+rVV10": 2.919, "rev-vdW-DF2": 2.933, "optB86b-vdW": 2.932, "LDA": 2.908}, "binding_energy_in_the_lower_hollow_meV_per_A2": {"r²SCAN+rVV10": 27.73, "LDA": 10.26}, "stackings": {"first hollow": {"sites": "AbBcBbA BcCaCcB", "spacing_A": {"r²SCAN+rVV10": 2.916, "rev-vdW-DF2": 2.928, "optB86b-vdW": 2.914, "LDA": 2.905}, "potential's_step_mV": {"r²SCAN+rVV10": 682.2, "rev-vdW-DF2": 676.0, "optB86b-vdW": 674.5, "LDA": 678.6, "HSE06-D3(BJ)": 695.1}, "upward_force_left_on_the_upper_layer_eV_per_A_per_cell": {"HSE06-D3(BJ)": -0.072}, "electrons_moved_up_1e12_per_cm2": {"r²SCAN+rVV10": [-2.49]}, "shear_mode_of_rigid_layers_per_cm": {"r²SCAN+rVV10": 16.2, "rev-vdW-DF2": 15.2, "optB86b-vdW": 15.5, "LDA": 15.3}, "breathing_mode_of_rigid_layers_per_cm": {"r²SCAN+rVV10": 27.6, "rev-vdW-DF2": 26.0, "optB86b-vdW": 26.5, "LDA": 23.2}, "gap_eV": {"r²SCAN+rVV10": 1.342, "rev-vdW-DF2": 1.181, "rev-vdW-DF2 with spin–orbit coupling": 1.154, "optB86b-vdW": 1.189, "LDA": 1.159, "HSE06": 1.787}, "valence_and_conduction_edges_against_the_vacuum_above_eV": {"r²SCAN+rVV10": [-4.444, -3.102], "rev-vdW-DF2": [-4.589, -3.409], "rev-vdW-DF2 with spin–orbit coupling": [-4.606, -3.452], "optB86b-vdW": [-4.552, -3.363], "LDA": [-4.568, -3.408], "HSE06": [-4.763, -2.977]}, "their_places": {"r²SCAN+rVV10": ["Γ, with 99% and 1% on the layers from the bottom", "K, with 0% and 100% on the layers from the bottom"], "rev-vdW-DF2 with spin–orbit coupling": ["Γ, with 98% and 2% on the layers from the bottom", "K, with 0% and 100% on the layers from the bottom"], "HSE06": ["Γ, with 99% and 1% on the layers from the bottom", "K, with 0% and 100% on the layers from the bottom"]}}, "second hollow": {"sites": "AbBcBbA CaAbAaC", "energy_over_the_first_hollow_meV_per_cell": {"r²SCAN+rVV10": 4.2, "rev-vdW-DF2": 4.8, "optB86b-vdW": 4.89, "LDA": 5.63, "HSE06-D3(BJ)": 6.75}, "spacing_A": {"r²SCAN+rVV10": 2.935, "rev-vdW-DF2": 2.963, "optB86b-vdW": 2.951, "LDA": 2.955}, "potential's_step_mV": {"r²SCAN+rVV10": 456.6, "rev-vdW-DF2": 456.2, "optB86b-vdW": 448.3, "LDA": 442.3, "HSE06-D3(BJ)": 472.1}, "upward_force_left_on_the_upper_layer_eV_per_A_per_cell": {"HSE06-D3(BJ)": -0.06}, "electrons_moved_up_1e12_per_cm2": {"r²SCAN+rVV10": [1.83]}, "shear_mode_of_rigid_layers_per_cm": {"r²SCAN+rVV10": 15.0, "rev-vdW-DF2": 13.6, "optB86b-vdW": 13.9, "LDA": 13.2}, "breathing_mode_of_rigid_layers_per_cm": {"r²SCAN+rVV10": 28.1, "rev-vdW-DF2": 26.0, "optB86b-vdW": 26.5, "LDA": 22.9}, "gap_eV": {"r²SCAN+rVV10": 1.563, "rev-vdW-DF2": 1.398, "rev-vdW-DF2 with spin–orbit coupling": 1.371, "optB86b-vdW": 1.412, "LDA": 1.392, "HSE06": 2.006}, "valence_and_conduction_edges_against_the_vacuum_above_eV": {"r²SCAN+rVV10": [-4.665, -3.102], "rev-vdW-DF2": [-4.806, -3.409], "rev-vdW-DF2 with spin–orbit coupling": [-4.823, -3.452], "optB86b-vdW": [-4.775, -3.363], "LDA": [-4.801, -3.409], "HSE06": [-4.982, -2.976]}, "their_places": {"r²SCAN+rVV10": ["Γ, with 98% and 2% on the layers from the bottom", "K, with 0% and 100% on the layers from the bottom"], "rev-vdW-DF2 with spin–orbit coupling": ["Γ, with 98% and 2% on the layers from the bottom", "K, with 0% and 100% on the layers from the bottom"], "HSE06": ["Γ, with 98% and 2% on the layers from the bottom", "K, with 0% and 100% on the layers from the bottom"]}}, "bridge": {"sites": "midway between the hollows", "energy_over_the_first_hollow_meV_per_cell": {"r²SCAN+rVV10": 16.02, "LDA": 13.77, "HSE06-D3(BJ)": 22.11}, "spacing_A": {"r²SCAN+rVV10": 3.013, "LDA": 3.037}, "potential's_step_mV": {"r²SCAN+rVV10": 558.8, "LDA": 543.2, "HSE06-D3(BJ)": 572.1}, "upward_force_left_on_the_upper_layer_eV_per_A_per_cell": {"HSE06-D3(BJ)": -0.067}}, "eclipsed": {"sites": "AbBcBbA AbBcBbA", "energy_over_the_first_hollow_meV_per_cell": {"r²SCAN+rVV10": 70.88, "rev-vdW-DF2": 59.75, "optB86b-vdW": 62.56, "LDA": 47.17, "HSE06-D3(BJ)": 98.68}, "spacing_A": {"r²SCAN+rVV10": 3.45, "rev-vdW-DF2": 3.445, "optB86b-vdW": 3.423, "LDA": 3.575}, "potential's_step_mV": {"r²SCAN+rVV10": 543.6, "rev-vdW-DF2": 533.3, "optB86b-vdW": 528.2, "LDA": 526.1, "HSE06-D3(BJ)": 556.3}, "upward_force_left_on_the_upper_layer_eV_per_A_per_cell": {"HSE06-D3(BJ)": -0.068}}}, "sliding_between_the_hollows": {"change_in_the_step_from_the_first_to_the_second_mV": {"r²SCAN+rVV10": -225.6, "rev-vdW-DF2": -219.8, "optB86b-vdW": -226.1, "LDA": -236.3, "HSE06-D3(BJ)": -223.0}, "half_the_change_in_polarisation_pC_per_m": {"r²SCAN+rVV10": 0.999, "rev-vdW-DF2": 0.973, "optB86b-vdW": 1.001, "LDA": 1.046, "HSE06-D3(BJ)": 0.987}, "methods_agree_on_that_change's_sign": "yes", "methods_agree_on_the_lower_hollow": "yes", "barrier_from_the_lower_hollow_meV_per_cell": {"r²SCAN+rVV10": 16.06, "LDA": 13.9}, "barrier_from_the_lower_hollow_meV_per_A2": {"r²SCAN+rVV10": 2.176, "LDA": 1.898}, "barrier_from_the_higher_hollow_meV_per_cell": {"r²SCAN+rVV10": 11.85, "LDA": 8.26}, "largest_shear_stress_out_of_the_lower_hollow_MPa": {"r²SCAN+rVV10": 622.0, "rev-vdW-DF2": 547.0, "optB86b-vdW": 568.0, "LDA": 543.0}}, "r²SCAN+rVV10_along_the_long_diagonal": {"shift_from_the_eclipsed_stacking_A": [0.0, 0.843, 1.685, 2.106, 2.528, 2.949, 3.37, 4.213], "energy_meV_per_cell": [70.88, 43.03, 0.0, 8.51, 16.02, 11.23, 4.2, 43.64], "spacing_A": [3.45, 3.193, 2.916, 2.952, 3.013, 2.99, 2.935, 3.198], "potential's_step_mV": [543.6, 570.3, 682.2, 639.6, 558.8, 491.8, 456.6, 526.9]}, "r²SCAN+rVV10_structure_in_the_first_hollow": {"cell_A": [[2.5278, -1.4594, 0.0], [2.5278, 1.4594, 0.0], [0.0, 0.0, 32.0]], "fractional_positions": {"N": "0.0000 0.0000 0.2337; 0.3333 0.3333 0.3030; 0.3333 0.3333 0.3811; 0.0000 0.0000 0.4503; 0.3333 0.3333 0.5414; 0.6667 0.6667 0.6191; 0.6667 0.6667 0.6970; 0.3333 0.3333 0.7663", "Si": "0.3333 0.3333 0.2488; 0.3333 0.3333 0.4353; 0.6667 0.6667 0.7512", "W": "0.6667 0.6667 0.3420; 0.0000 0.0000 0.6580", "Ge": "0.6667 0.6667 0.5613"}}, "run_times": ["r²SCAN+rVV10 relaxation in VASP, 15 runs (7 to 14 atoms): 112 to 1,677 s each on 16 vCPUs (AMD EPYC).", "r²SCAN+rVV10 relaxation in VASP, 6 runs (14 atoms): 648 to 1,522 s each on 32 vCPUs (AMD EPYC).", "r²SCAN+rVV10 single point and bands in VASP, 2 runs (14 atoms): 306 to 334 s each on 32 vCPUs (AMD EPYC).", "r²SCAN+rVV10 single points in VASP, 2 runs (14 atoms): 1,143 to 1,441 s each on 16 vCPUs (AMD EPYC).", "rev-vdW-DF2 relaxation in VASP, 6 runs (7 atoms): 92 to 386 s each on 8 vCPUs (AMD EPYC).", "rev-vdW-DF2 relaxation in VASP, 12 runs (7 to 14 atoms): 170 to 888 s each on 16 vCPUs (AMD EPYC, Intel Xeon).", "rev-vdW-DF2 single point and bands in VASP, 2 runs (14 atoms): 167 to 504 s each on 32 vCPUs (AMD EPYC).", "rev-vdW-DF2 single point and bands with spin–orbit coupling in VASP, 2 runs (14 atoms): 912 to 983 s each on 32 vCPUs (Intel Xeon).", "rev-vdW-DF2 single points in VASP, 2 runs (14 atoms): 678 to 742 s each on 16 vCPUs (Intel Xeon).", "optB86b-vdW relaxation in VASP, 6 runs (7 atoms): 65 to 427 s each on 8 vCPUs (AMD EPYC).", "optB86b-vdW relaxation in VASP, 12 runs (7 to 14 atoms): 243 to 1,540 s each on 16 vCPUs (AMD EPYC, Intel Xeon).", "optB86b-vdW single point and bands in VASP, 2 runs (14 atoms): 165 to 175 s each on 32 vCPUs (AMD EPYC).", "optB86b-vdW single points in VASP, 2 runs (14 atoms): 506 to 546 s each on 16 vCPUs (AMD EPYC, Intel Xeon).", "LDA relaxation in VASP, 6 runs (7 atoms): 65 to 341 s each on 8 vCPUs (AMD EPYC).", "LDA relaxation in VASP, 12 runs (7 to 14 atoms): 121 to 1,725 s each on 16 vCPUs (AMD EPYC, Intel Xeon).", "LDA single point and bands in VASP, 2 runs (14 atoms): 114 to 146 s each on 32 vCPUs (AMD EPYC).", "LDA single points in VASP, 2 runs (14 atoms): 502 to 692 s each on 16 vCPUs (AMD EPYC).", "HSE06-D3(BJ) single point in VASP, 4 runs (14 atoms): 766 to 2,107 s each on 32 vCPUs (AMD EPYC, Intel Xeon).", "r²SCAN+rVV10 single points with spin in VASP, 2 runs (14 atoms): 1,162 to 1,812 s each on 16 vCPUs (AMD EPYC).", "r²SCAN+rVV10 single points of the layers, together and alone, in VASP, 2 runs (14 atoms): 635 to 853 s each on 16 vCPUs (AMD EPYC)."]}